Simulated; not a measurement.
{"formula": "Gd2Ge2O7", "space_group": "P4_12_12", "property": "Bader charges", "method": {"name": "r²SCAN, with Bader's analysis of the density", "program": "our DFT code", "known_error": "In our tests on over 100 crystals, our DFT code's and VASP's mean charges of an element differed by 0.01 e in the median, and by about 0.3 e at most, in perchlorates, where our DFT code's match a calculation with all the electrons."}, "notes": ["A Bader charge is not an oxidation state: in a salt it's usually smaller, and in an alloy it also counts how the atoms share the space.", "Our own script averages the atoms' charges, and gives any maximum of the density on a bond between two like atoms of a non-metal or metalloid to those atoms.", "The remaining notes are on the crystal's structure and ground state.", "The gap in r²SCAN is typically 20 to 30% too narrow, by our tests.", "r²SCAN can choose the wrong magnetic order, or give one to a crystal that really has none."], "caution": "The crystal's structure or ground state is in some doubt; see the notes after the results.", "structure": {"cell": {"a": 6.889, "c": 12.548}, "sites": [["Gd", "8b", 0.1227, 0.3501, 0.1152], ["Ge", "8b", 0.0985, 0.1549, 0.629], ["O", "4a", 0.8038, 0.8038, 0], ["O", "8b", 0.0276, 0.0756, 0.8752], ["O", "8b", 0.0607, 0.6615, 0.1777], ["O", "8b", 0.143, 0.3105, 0.2959]], "relaxed_in": "r²SCAN", "starting_structure": "a calculated one from the Open Quantum Materials Database"}, "values": {"mean_charges_e": {"Gd": 2.23, "Ge": 2.47, "O": -1.34}, "mean_basin_volumes_Å3": {"Gd": 14.4, "Ge": 8.0, "O": 14.9}}, "ground_state": {"method": "r²SCAN", "program": "our DFT code", "energy_above_hull_meV_per_atom": 0, "magnetic_order": "antiferromagnetic", "kind_of_order_is_decided_in_this_method": false}, "notes_on_the_results": {"notes": ["The remaining notes are on the crystal's structure and ground state.", "The magnetic order is undecided, since the lowest states are too close to rank with confidence."]}, "run_times": {"this_property": ["Our DFT code, r²SCAN single point with Bader charges (44 atoms, 64 k-points, spin-polarised): 3.4 min on 16 vCPUs (AMD EPYC)."]}}